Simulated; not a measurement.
{"formula": "Cs2KAuF6", "space_group": "Fm-3m", "property": "band gap", "method": {"name": "HSE06, without phonons or spin–orbit coupling, but for the values that name the coupling", "program": "dft", "known_error": "We have no test on such magnets, and in our tests on 44 magnetic insulators of 3d metals HSE06 missed the measured gap by 0.7 eV on average."}, "notes": ["Whether the gap is direct is judged in the zone of the magnetic cell, which is twice as large as the crystal's primitive cell and folds its bands.", "That is with the moments along c, and is only an estimate, since a magnet's band edges may be other states in the two methods.", "The remaining notes are on the crystal's structure and ground state.", "r²SCAN can choose the wrong magnetic order, or give one to a crystal that really has none."], "structure": {"cell": {"a": 9.276}, "sites": [["Cs", "8c", 0.25, 0.25, 0.25], ["K", "4a", 0, 0, 0], ["Au", "4b", 0.5, 0.5, 0.5], ["F", "24e", 0.2717, 0, 0]], "relaxed_in": "r²SCAN", "starting_structure": "a calculated one from the Materials Project"}, "values": {"band_gap_eV": 3.09, "gap_type": "direct", "least_direct_gap_eV": 3.09, "band_gap_with_spin_orbit_eV": 3.0}, "ground_state": {"method": "r²SCAN", "program": "dft", "energy_above_hull_meV_per_atom": 25, "band_gap_eV": 1.64, "band_gap_with_spin_orbit_eV": 1.55, "magnetic_order": "antiferromagnetic"}, "notes_on_the_results": {"notes": ["The gap with spin–orbit coupling is HSE06's, less the 0.09 eV that the coupling takes from the gap in r²SCAN on this structure."]}, "run_times": {"this_property": ["HSE06 single point with band energies (20 atoms, 25 k-points, bands at 4 k-points, spin-polarised): 64 s on 16 vCPUs (Intel Xeon)."]}}